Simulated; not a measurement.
{"formula": "AgZnScF6", "space_group": "P-31c", "property": "phonon spectrum", "method": {"name": "harmonic phonons by finite displacements in r²SCAN", "program": "The DFT code for the forces and phonopy 4.13 for the interpolation, with our own scripts for the force constants and sums", "known_error": "In our tests of r²SCAN on insulators without moments, the highest optical frequency at Γ, without any longitudinal shift, was typically 1.3% from the measured one (91 crystals) and the entropy at 298 K 1.2% (62), with nine in ten within about 6 and 4%, but one soft polar mode was 30% too low."}, "notes": ["The force constants are from frozen waves at 4 distinct wavevectors, on a superlattice that is at least 10 Å across.", "The LO–TO splitting is from Born charges and ε∞ found by perturbation theory with r²SCAN.", "The optical frequencies at Γ are without the shift of the longitudinal modes.", "The sums over the modes are given whether or not the crystal survives to each temperature, and leave out anharmonicity and thermal expansion.", "An instability between the calculated wavevectors could be missed, as could a weak one to a uniform strain.", "The Debye temperature is that of a Debye spectrum with the same mean frequency, and can lie far from the usual one, which rests on the sound waves.", "The dispersion's lines are in the reciprocal axes of the conventional cell, and run from Γ up to the wave that doubles the primitive cell. A point with * is interpolated, which is least sure for the lowest branches, and can make a real mode imaginary. At ζ = 0 the longitudinal modes have their shift for that direction.", "The remaining notes are on the crystal's structure and ground state.", "r²SCAN puts Cu's and Ag's filled d levels too high, so such a compound's gap is typically 1 to 2 eV too narrow, and can close."], "values": {"has_imaginary_modes": false, "highest_frequency_cm-1": 557, "optical_frequencies_at_gamma_cm-1": [50, 50, 69, 72, 72, 72, 95, 97, 97, 98, 101, 101, 112, 118, 118, 168, 174, 178, 178, 186, 186, 191, 191, 232, 232, 247, 247, 250, 250, 250, 250, 316, 331, 347, 347, 350, 350, 359, 359, 367, 367, 415, 415, 436, 454, 454, 459, 459, 487, 487, 535], "highest_longitudinal_frequency_at_gamma_cm-1": 557, "frequencies_at_zone_boundary_cm-1": {"M": [28, 37, 50, 52, 67, 70, 70, 73, 76, 78, 83, 108, 118, 120, 124, 133, 138, 151, 154, 159, 166, 170, 174, 182, 185, 186, 214, 226, 235, 242, 261, 266, 270, 276, 308, 311, 344, 345, 367, 372, 376, 377, 387, 393, 413, 416, 424, 438, 472, 474, 486, 489, 509, 540], "A": [29, 29, 29, 29, 49, 49, 89, 89, 89, 89, 95, 95, 106, 106, 108, 108, 108, 108, 171, 171, 185, 185, 185, 185, 187, 187, 239, 239, 239, 239, 251, 251, 251, 251, 333, 333, 348, 348, 348, 348, 364, 364, 364, 364, 415, 415, 456, 456, 456, 456, 487, 487, 535, 535], "L": [43, 43, 45, 45, 61, 61, 70, 70, 81, 81, 98, 98, 120, 120, 127, 127, 144, 144, 153, 153, 170, 170, 180, 180, 185, 185, 219, 219, 239, 239, 263, 263, 275, 275, 308, 308, 344, 344, 368, 368, 372, 372, 403, 403, 414, 414, 426, 426, 469, 469, 488, 488, 526, 526]}, "dispersion_cm-1": {"(ζ, 0, 0)": {"ζ = 0": [0, 0, 0, 50, 50, 69, 72, 72, 72, 95, 97, 98, 101, 101, 106, 112, 118, 118, 168, 174, 178, 186, 186, 191, 191, 196, 232, 232, 247, 249, 250, 250, 250, 254, 316, 331, 347, 347, 350, 359, 359, 367, 367, 404, 415, 415, 436, 454, 454, 459, 487, 487, 535, 557], "ζ = 1/4*": [23, 37, 39, 54, 62, 66, 72, 73, 74, 85, 101, 104, 106, 108, 114, 116, 125, 125, 153, 163, 176, 176, 184, 190, 199, 205, 221, 229, 230, 240, 256, 261, 262, 264, 311, 325, 343, 347, 359, 364, 369, 374, 377, 394, 412, 417, 427, 459, 464, 479, 489, 489, 500, 550], "ζ = 1/2": [28, 37, 50, 52, 67, 70, 70, 73, 76, 78, 83, 108, 118, 120, 124, 133, 138, 151, 154, 159, 166, 170, 174, 182, 185, 186, 214, 226, 235, 242, 261, 266, 270, 276, 308, 311, 344, 345, 367, 372, 376, 377, 387, 393, 413, 416, 424, 438, 472, 474, 486, 489, 509, 540]}, "(ζ, ζ, 0)": {"ζ = 0": [0, 0, 0, 50, 50, 69, 72, 72, 72, 95, 97, 98, 101, 101, 106, 112, 118, 118, 168, 174, 178, 186, 186, 191, 191, 196, 232, 232, 247, 249, 250, 250, 250, 254, 316, 331, 347, 347, 350, 359, 359, 367, 367, 404, 415, 415, 436, 454, 454, 459, 487, 487, 535, 557], "ζ = 1/3*": [53, 53, 54, 54, 73, 73, 73, 73, 82, 82, 83, 84, 100, 120, 128, 128, 140, 140, 153, 153, 164, 164, 192, 192, 201, 201, 209, 209, 226, 228, 267, 267, 282, 283, 304, 304, 333, 343, 371, 371, 381, 381, 389, 403, 409, 409, 424, 424, 484, 488, 488, 505, 505, 515], "ζ = 1/2": [28, 37, 50, 52, 67, 70, 70, 73, 76, 78, 83, 108, 118, 120, 124, 133, 138, 151, 154, 159, 166, 170, 174, 182, 185, 186, 214, 226, 235, 242, 261, 266, 270, 276, 308, 311, 344, 345, 367, 372, 376, 377, 387, 393, 413, 416, 424, 438, 472, 474, 486, 489, 509, 540]}, "(0, 0, ζ)": {"ζ = 0": [0, 0, 0, 50, 50, 72, 72, 72, 93, 95, 97, 97, 98, 101, 101, 112, 118, 118, 168, 174, 178, 178, 186, 186, 191, 191, 232, 232, 247, 247, 250, 250, 250, 250, 331, 334, 347, 347, 350, 350, 359, 359, 367, 367, 415, 415, 454, 454, 459, 459, 487, 487, 534, 535], "ζ = 1/4*": [15, 15, 26, 42, 42, 65, 78, 78, 93, 94, 95, 95, 101, 103, 103, 111, 115, 115, 169, 173, 180, 180, 186, 187, 189, 189, 234, 234, 244, 244, 250, 250, 251, 251, 332, 334, 347, 347, 349, 349, 360, 360, 366, 366, 415, 415, 455, 455, 458, 458, 487, 487, 535, 535], "ζ = 1/2": [29, 29, 29, 29, 49, 49, 89, 89, 89, 89, 95, 95, 106, 106, 108, 108, 108, 108, 171, 171, 185, 185, 185, 185, 187, 187, 239, 239, 239, 239, 251, 251, 251, 251, 333, 333, 348, 348, 348, 348, 364, 364, 364, 364, 415, 415, 456, 456, 456, 456, 487, 487, 535, 535]}}, "density_of_states": {"bin_width_cm-1": 40, "percent_of_modes": [3, 15, 10, 9, 10, 9, 7, 3, 5, 10, 6, 5, 6, 2]}, "mean_frequency_cm-1": 244, "mean_frequency_by_element_cm-1": {"Ag": 79, "Zn": 182, "Sc": 297, "F": 273}, "debye_temperature_of_the_mean_frequency_K": 468, "widest_gap_cm-1": 17, "branch_groups": [{"branches": 34, "range_cm-1": [0, 285], "kinetic_energy_percent": {"F": 59, "Ag": 18, "Zn": 14}}, {"branches": 20, "range_cm-1": [302, 557], "kinetic_energy_percent": {"F": 80, "Sc": 14}}], "zero_point_energy_meV_per_atom": 45.3, "vibrational_free_energy_meV_per_atom": {"50 K": 45, "100 K": 41, "200 K": 25, "298 K": 0, "600 K": -117, "1000 K": -330}, "vibrational_entropy_J_per_K_mol_atoms": {"50 K": 3.6, "100 K": 9.7, "200 K": 20.4, "298 K": 28.5, "600 K": 44.7, "1000 K": 57.1}, "isochoric_heat_capacity_J_per_K_mol_atoms": {"50 K": 6.0, "100 K": 11.9, "200 K": 18.8, "298 K": 21.6, "600 K": 24.0, "1000 K": 24.6}, "isochoric_specific_heat_at_298_K_J_per_g_K": 0.586, "mean_on_site_force_constant_N_per_m": {"Ag": 49, "Zn": 176, "Sc": 311, "F": 104}, "rms_displacement_along_one_axis_at_298_K_Å": {"Ag": 0.137, "Zn": 0.126, "Sc": 0.123, "F": 0.15}, "rms_displacement_along_one_axis_at_0_K_Å": {"Ag": 0.049, "Zn": 0.048, "Sc": 0.049, "F": 0.07}, "rms_displacement_by_axis_at_298_K_Å": {"Ag": {"c": 0.128, "perpendicular to c": 0.141}, "Zn": {"c": 0.152, "perpendicular to c": 0.112}, "Sc": {"c": 0.147, "perpendicular to c": 0.109}, "F": {"c": 0.162, "perpendicular to c": 0.144}}}, "structure": {"cell": {"a": 5.444, "c": 10.007}, "sites": [["Ag", "2b", 0, 0, 0], ["Zn", "2c", "1/3", "2/3", 0.25], ["Sc", "2d", "2/3", "1/3", 0.25], ["F", "12i", 0.0014, 0.3727, 0.642]], "relaxed_in": "r²SCAN", "starting_structure": "a calculated one from the Alexandria database"}, "ground_state": {"method": "r²SCAN", "program": "dft", "energy_above_hull_meV_per_atom": 49, "magnetic_order": "none"}, "notes_on_the_results": {"notes": ["The zone's boundary is listed only where a wave doubles the cell. The softest mode there has 62% of its kinetic energy on Ag, 17% on F, 11% on Sc and 11% on Zn, and moves the atoms mostly perpendicular to c. Ag moves furthest."]}, "run_times": {"this_property": ["r²SCAN single point (18 atoms, 96 k-points): 14 s on 4 vCPUs (AMD EPYC).", "r²SCAN single point, 47 runs: from 13 s (18 atoms, 96 k-points) to 32 s (36 atoms, 48 k-points) on 16 vCPUs (AMD EPYC), summing to 18 min.", "r²SCAN DFPT permittivity and Born charges with their ground state (18 atoms, 48 k-points, further k-points of its own for the field's response): 20 s on 16 vCPUs (AMD EPYC).", "phonopy, phonon spectrum and thermal properties from given force constants (18 atoms): 5 s on 4 vCPUs (AMD EPYC).", "phonopy, phonon density of states from given force constants (18 atoms): 3 s on 4 vCPUs (AMD EPYC).", "phonopy, phonon dispersion from given force constants (18 atoms): 2 s on 4 vCPUs (AMD EPYC).", "Together these used 5.0 vCPU-hours."]}}